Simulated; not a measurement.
{"formula": "C18H19BrO2", "space_group": "P2_1", "property": "effective masses", "method": {"name": "r²SCAN+rVV10 without spin–orbit coupling or phonons, as the bare bands' conductivity masses, averaged over each edge's carriers at 300 K", "program": "The DFT code and BoltzTraP2 26.3.1"}, "notes": ["A carrier's mass is the harmonic mean over directions.", "The distance to the next band is the least at one k-point, among the states within 0.1 eV of the edge.", "A density-of-states mass gives the effective density of states at 300 K, and can lie under the conductivity mass where a band isn't parabolic.", "Values are capped at 50 mₑ. A heavier mass is only rough, and the interpolation's noise can make it far too light.", "Coordinates of k are in the reciprocal axes of the conventional cell.", "The remaining notes are on the crystal's structure and ground state.", "In a crystal of molecules, the gap in r²SCAN+rVV10 was typically 35 to 45% narrower than by G₀W₀ in our tests."], "values": {"electron_mass_mₑ": 4.5, "electron_masses_by_direction_mₑ": {"along a": 1.9, "along b": 8.1, "normal to the ab plane": "over 50"}, "electron_density_of_states_mass_mₑ": 4.5, "effective_density_of_conduction_states_at_300_K_per_cm3": 2.4e+20, "conduction_bottom_at": "zone-boundary point k = (0.5, 0, −0.5)", "distance_to_the_next_conduction_band_eV": 0.0, "hole_mass_mₑ": "over 50", "hole_masses_by_direction_mₑ": {"along b": 31, "along a": "over 50", "normal to the ab plane": "over 50"}, "hole_density_of_states_mass_mₑ": 14, "effective_density_of_valence_states_at_300_K_per_cm3": 1.3e+21, "valence_top_at": "Γ", "distance_to_the_next_valence_band_eV": 0.0}, "structure": {"cell": {"a": 8.084, "b": 6.391, "c": 13.901, "beta": 94.44}, "sites": [["C", "2a", 0.0367, 0, 0.0505], ["C", "2a", 0.0448, 0.2867, 0.3727], ["C", "2a", 0.0758, 0.1637, 0.2041], ["C", "2a", 0.1026, 0.5749, 0.8047], ["C", "2a", 0.1336, 0.5168, 0.9118], ["C", "2a", 0.134, 0.3282, 0.4707], ["C", "2a", 0.1629, 0.0162, 0.1378], ["C", "2a", 0.1601, 0.1819, 0.3054], ["C", "2a", 0.1902, 0.8, 0.1844], ["C", "2a", 0.2247, 0.9768, 0.3471], ["C", "2a", 0.23, 0.1426, 0.5108], ["C", "2a", 0.2381, 0.8079, 0.2905], ["C", "2a", 0.274, 0.9763, 0.4517], ["C", "2a", 0.2774, 0.1415, 0.6096], ["C", "2a", 0.3679, 0.8125, 0.4959], ["C", "2a", 0.3668, 0.9751, 0.6516], ["C", "2a", 0.3607, 0.1156, 0.8092], ["C", "2a", 0.4117, 0.8087, 0.5937], ["H", "2a", -0.0022, 0.4336, 0.3406], ["H", "2a", 0.0635, 0.6872, 0.6192], ["H", "2a", 0.0459, 0.3777, 0.522], ["H", "2a", 0.0713, 0.319, 0.1709], ["H", "2a", 0.0755, 0.7082, 0.1709], ["H", "2a", 0.1086, 0.4371, 0.7586], ["H", "2a", 0.1929, 0.6879, 0.7821], ["H", "2a", 0.2017, 0.3711, 0.9265], ["H", "2a", 0.2011, 0.6394, 0.9532], ["H", "2a", 0.2205, 0.459, 0.4654], ["H", "2a", 0.2249, 0.1179, 0.8062], ["H", "2a", 0.2422, 0.2735, 0.6525], ["H", "2a", 0.2683, 0.2853, 0.3008], ["H", "2a", 0.2822, 0.7132, 0.1466], ["H", "2a", 0.2835, 0.6608, 0.3215], ["H", "2a", 0.4107, 0.6858, 0.4526], ["H", "2a", 0.4087, 0.072, 0.8817], ["H", "2a", 0.4071, 0.2706, 0.7911], ["H", "2a", 0.4806, 0.6786, 0.6268], ["O", "2a", 0.0668, 0.9835, 0.9671], ["O", "2a", 0.4164, 0.9593, 0.7467], ["Br", "2a", 0.3751, 0.1297, 0.1017]], "relaxed_in": "r²SCAN+rVV10", "starting_structure": "a measured one from the Crystallography Open Database"}, "ground_state": {"method": "r²SCAN+rVV10", "program": "dft", "energy_above_hull_meV_per_atom": 169, "magnetic_order": "none"}, "notes_on_the_results": {"notes": ["Electrons, whose edge lies at the zone-boundary point k = (0.5, 0, −0.5): 1.85 mₑ along a, 8.09 along b and 140 normal to the ab plane, with a harmonic mean of 4.46. Their density-of-states mass, with all bands and valleys, is 4.45 mₑ. At the edge's own wavevector, the next band lies 0.26 eV higher. Among the states within 0.1 eV of the edge, that vertical distance falls to zero.", "Holes, whose edge lies at Γ: 31.0 mₑ along b, 64 along a and 4100 normal to the ab plane, with a harmonic mean of 62. Their density-of-states mass, with all bands and valleys, is 13.8 mₑ. At the edge's own wavevector, the next band lies 0.09 eV lower. Among the states within 0.1 eV of the edge, that vertical distance falls to zero."], "on_the_method": {"known_error": "We have no test on crystals of molecules or on bands as narrow as its electrons' and holes', whose masses depend strongly on the functional, and whose real carriers often hop as small polarons."}}, "run_times": {"this_property": ["r²SCAN+rVV10 single point with band energies, 5 runs (80 atoms, 18 k-points): from 23 s (bands at 18 k-points) to 2.6 min (bands at 320 k-points) on 16 vCPUs (AMD EPYC), summing to 7.5 min.", "BoltzTraP2, band interpolation and Boltzmann transport (80 atoms, 4 bands, 188 irreducible k-points): 2 s on 4 vCPUs (AMD EPYC).", "Together these used 2.0 vCPU-hours."]}}